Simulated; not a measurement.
{"series": "Hf0.5Zr0.5O2 with n Ca on cation sites and n anion vacancies, in a cell of 32 formula units, as a (111) film at +2% strain", "what_changes": "the number n", "about": "These values are gathered from the members' own records, and the series may have further members that aren't given here. A pair of members is compared in the methods that have both. The methods disagree on it if two put it in opposite orders, each by more than any stated margin, and it's otherwise too close to tell if one is within that margin. Signs are counted likewise. A percentage is null where the mean size is within the margin. Agreement between methods doesn't show that they're right.", "quantities": [{"quantity": "the monoclinic (P2₁/c) phase's energy over that of the polar phase in the film's named orientation, in meV per formula unit"}, {"quantity": "the tetragonal (P4₂/nmc) phase's energy over that of the polar phase in the film's named orientation, in meV per formula unit"}, {"quantity": "the best-oriented polar phase's energy over that of the polar phase in the film's named orientation, in meV per formula unit"}, {"quantity": "the polar phase's gap, in eV", "methods_and_checks": ["DFT, from structures that the learned potential PET-MAD proposed. Each semilocal functional has its own relaxations, and any other method is a single point on those of r²SCAN+rVV10. A film is a bulk cell, strained from its own composition's stress-free polar phase. The gap counts a defect's level. The nearest checks against measurements follow. The HSE06 gap, against a film of Hf0.5Zr0.5O2: 6% too high on 1 value (mark 10%). This met our marks."], "agreement": {"margin": 0.03, "all methods": {"on_each_pair's_order": {"agree": 2, "disagree": 0, "too_close_to_tell": 1}}}}, {"quantity": "the barrier to uniform reversal by the tetragonal structure, in meV per formula unit"}, {"quantity": "the barrier to uniform reversal across the cation planes, in meV per formula unit"}, {"quantity": "the barrier on the lowest free path found, in meV per formula unit"}, {"quantity": "the polarisation that reverses by the tetragonal structure, in μC/cm²", "methods_and_checks": ["DFT, from structures that the learned potential PET-MAD proposed. Each semilocal functional has its own relaxations, and any other method is a single point on those of r²SCAN+rVV10. A film is a bulk cell, strained from its own composition's stress-free polar phase. The nearest checks against measurements follow, for r²SCAN+rVV10. The polarisation by the tetragonal route, against spontaneous ones inferred from Y-doped HfO2 films: 12% off on 3 values (mark 20%). This met our marks. That polarisation, against √3 times the remanent one of (111) HfO2 films with Ce, Y or Zr: 2.1 times as large on 5 values (mark 20%); the changes are 46% off; 2 of 2 go the right way. This missed our marks. A remanent value counts only the part of a film that is polar and switches."], "agreement": {"margin": 0.3, "all methods": {"on_each_pair's_order": {"agree": 1, "disagree": 0}}}}, {"quantity": "the polarisation that reverses across the cation planes, in μC/cm²", "methods_and_checks": ["DFT, from structures that the learned potential PET-MAD proposed. Each semilocal functional has its own relaxations, and any other method is a single point on those of r²SCAN+rVV10. A film is a bulk cell, strained from its own composition's stress-free polar phase. The nearest checks against measurements follow, for r²SCAN+rVV10. The polarisation by the tetragonal route, against spontaneous ones inferred from Y-doped HfO2 films: 12% off on 3 values (mark 20%). This met our marks. That polarisation, against √3 times the remanent one of (111) HfO2 films with Ce, Y or Zr: 2.1 times as large on 5 values (mark 20%); the changes are 46% off; 2 of 2 go the right way. This missed our marks. A remanent value counts only the part of a film that is polar and switches."], "agreement": {"margin": 0.3, "all methods": {"on_each_pair's_order": {"agree": 3, "disagree": 0}}}}]}